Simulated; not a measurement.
{"material": "amorphous SiO₂/largely crystalline HfO₂ with an oxide layer of 50% Hg and 50% La", "family": "dipole layers between amorphous silica and largely crystalline hafnia", "design": {"dopant": "La", "codopant": "Hg", "share": 50}, "added_cations_1e14_per_cm2": {"Hg": 3.63, "La": 3.63}, "method": "Learned potentials made this structure. NEP89 quenched the two films, and PET-MAD relaxed them, and then, with every mass set to 25 u, melted the middle of the stack at 5000 K, held it at 3200 K for 4.5 ps, cooled it to 1400 K in 9 ps and then to 100 K, and relaxed it. r²SCAN at 500 eV (PAW, Γ point, dipole correction) then relaxed it for up to 12 steps, towards 0.12 eV/Å. Atoms tagged 0 stayed where the potentials put them, and those tagged 2 moved as one body. The undoped stacks' and crystalline oxides' values were calculated beforehand in the DFT code, with the same PAW files. A threshold shift is the vacuum step of a blank, which is the same stack with a layer of HfO₂, less this stack's.", "check_against_measurements": "This method missed its check: for six elements, differences between mean shifts were 0.32 V off, where 0.25 was allowed and predicting no change gives 0.44. That supports a large change's direction, and not its size. The other quantities are unchecked. No measured shift was compared for Hg.", "limits": "There is no silicon channel, gate metal or fixed charge, and the layer was put at the interface by hand. The potentials have no explicit long-range electrostatics. PET-MAD's energies favour large dipoles more than r²SCAN's do, so it probably exaggerates differences between layers. The slab's free faces can set its gap. The melt's height is fixed by an assumed volume for each oxide, which the added thickness mostly repeats.", "note": "This is one small glass. Its step scatters from glass to glass by 0.6 to 1.2 V, depending on the layer, so only the mean of many is a prediction. A state's shares are as the DFT code divides it among the atoms, and another division would give other shares.", "zero_of_the_shifts": "The blank only adds HfO₂ to HfO₂, which should shift nothing, yet its vacuum step lies 0.26 ± 0.05 V from that of the stack with no layer, for an unknown cause. So the zero of these shifts is unsure by about that much, and those from the blank were mostly more negative than the measured ones.", "r2SCAN": {"vacuum_step_hafnia_less_silica_eV": -0.939, "slab_gap_eV": 2.506, "highest_filled_state_shares": {"O": 0.92, "Si": 0.0, "Hf": 0.03, "Hg": 0.04, "La": 0.0}, "lowest_empty_state_shares": {"O": 0.5, "Si": 0.02, "Hf": 0.01, "Hg": 0.45, "La": 0.01}, "threshold_shift_V": -0.763, "largest_force_left_eV_per_angstrom": 3.18, "dopants": {"Hg": {"effective_coordination_number": 1.98, "oxygen_bond_angstrom": 2.141, "share_of_its_oxygens_on_Si": 0.62, "share_of_its_oxygens_on_Hf": 0.12}, "La": {"effective_coordination_number": 5.38, "oxygen_bond_angstrom": 2.428, "share_of_its_oxygens_on_Si": 0.38, "share_of_its_oxygens_on_Hf": 0.71}}, "Si_O_Si_bridges": 43, "oxygens_on_one_Si": 10, "O_O_bonds": 0}, "structure_from_the_learned_potentials": {"cell_angstrom": [10.5, 10.5, 29.0], "elements": "O O O O O Si Si Si Si O Si Si O O O O O O O O Si Si O O Si Si O O O O Si O O Si Si O O Si O O Si Si Si Si O Si O O O O O O Si Si O O O Si O O O O O Si O O O O O Si O O Hf O Hf Hf Hf Hf O O O O O O O O O O O Hf O O O O O O O O O O O O O O Hf Hf Hf O O O O O Hf Hf Hf O O O O O Hf Hf Hf Hf Hf Hf O Hf O Hf Hf O O O O O Hf Hf O O Hf O O O Hg O O Hg O La O O O O O Hg La La La O O Hg", "tags": "011010011110010011100101011000111100001111111011100001110000000000111001221111211121211221222121121212211212212121211212122122221122111121222112111111111111111111", "positions_angstrom": [[1.5, 6.109, 8.557], [9.614, 1.059, 12.4], [10.035, 9.353, 11.313], [9.453, 1.032, 5.23], [10.418, 7.324, 13.014], [4.208, 8.184, 6.235], [9.647, 2.476, 6.025], [10.1, 8.052, 14.498], [0.422, 8.085, 11.632], [4.314, 9.956, 11.039], [7.822, 4.914, 9.393], [3.072, 6.487, 8.424], [7.533, 4.379, 7.926], [0.261, 9.556, 14.088], [8.498, 3.562, 5.612], [2.8, 2.696, 7.549], [2.254, 1.602, 9.837], [1.224, 3.078, 11.85], [5.56, 6.128, 12.102], [9.347, 2.106, 7.588], [7.524, 4.675, 6.34], [10.03, 0.588, 13.937], [7.769, 8.031, 7.669], [3.751, 2.241, 11.961], [6.704, 9.218, 7.699], [10.48, 6.526, 8.88], [0.49, 7.32, 15.687], [3.265, 4.152, 5.465], [8.193, 6.123, 5.956], [9.105, 8.671, 5.429], [2.22, 1.916, 11.456], [5.16, 1.282, 14.121], [9.057, 0.633, 9.761], [6.165, 3.016, 10.862], [9.963, 10.041, 5.742], [0.976, 9.902, 5.222], [5.645, 8.907, 6.514], [2.952, 1.328, 8.414], [6.076, 1.449, 10.43], [2.036, 0.421, 12.12], [5.265, 5.76, 10.552], [3.031, 9.637, 12.049], [8.961, 0.04, 11.291], [4.697, 2.565, 13.25], [9.373, 5.394, 9.267], [2.338, 2.895, 5.993], [5.596, 3.072, 16.231], [3.938, 6.495, 9.86], [6.726, 6.054, 9.767], [3.351, 7.867, 7.588], [0.69, 3.065, 5.86], [9.98, 10.101, 7.364], [4.397, 5.188, 6.103], [5.276, 0.113, 9.895], [6.017, 9.338, 9.193], [6.076, 3.097, 12.501], [5.934, 4.643, 5.9], [2.359, 10.478, 5.837], [3.961, 5.355, 7.671], [3.424, 9.337, 5.415], [2.252, 0.192, 7.469], [2.692, 1.472, 5.242], [4.458, 0.77, 8.678], [8.807, 7.499, 6.562], [10.143, 7.243, 7.425], [4.354, 6.725, 5.488], [0.133, 7.222, 10.308], [7.635, 3.624, 10.398], [5.098, 4.112, 10.292], [9.003, 0.622, 8.145], [7.481, 0.161, 7.716], [2.019, 8.408, 11.661], [3.953, 5.1, 23.349], [5.103, 3.35, 23.774], [8.089, 8.741, 19.698], [5.4, 3.458, 18.265], [0.634, 7.033, 18.052], [0.055, 10.461, 18.564], [10.352, 3.359, 23.778], [3.696, 2.217, 17.713], [9.978, 8.349, 19.002], [4.366, 7.357, 15.608], [2.66, 3.357, 23.725], [7.488, 8.581, 17.791], [5.423, 5.101, 21.96], [9.109, 3.138, 19.487], [7.186, 6.861, 20.054], [5.422, 8.602, 21.958], [10.349, 10.358, 23.773], [5.127, 1.192, 16.359], [7.907, 10.357, 23.723], [7.949, 8.606, 21.766], [5.424, 1.604, 21.955], [8.745, 0.831, 17.81], [2.658, 10.354, 23.72], [3.229, 0.514, 15.905], [3.819, 3.611, 14.154], [2.702, 1.609, 21.765], [1.127, 1.742, 18.192], [2.7, 8.608, 21.761], [8.605, 0.521, 14.702], [5.1, 10.353, 23.77], [5.097, 6.851, 23.773], [6.7, 3.342, 20.11], [3.085, 5.296, 19.548], [1.288, 10.359, 22.247], [2.871, 1.683, 19.502], [7.951, 5.105, 21.768], [10.348, 6.855, 23.774], [8.563, 8.297, 14.915], [7.906, 6.859, 23.724], [3.928, 10.447, 19.344], [6.541, 3.353, 22.248], [7.743, 1.446, 19.531], [1.291, 3.359, 22.25], [7.043, 5.629, 15.209], [4.292, 5.131, 17.903], [7.952, 1.608, 21.767], [1.507, 10.338, 20.092], [7.91, 3.356, 23.725], [0.237, 3.714, 18.521], [3.95, 8.602, 23.346], [9.201, 8.606, 23.351], [8.02, 4.967, 19.656], [6.537, 6.853, 22.249], [9.204, 5.105, 23.352], [2.656, 6.858, 23.716], [3.956, 1.603, 23.349], [9.692, 5.583, 18.681], [8.35, 9.888, 16.375], [6.539, 10.354, 22.248], [0.172, 8.608, 21.961], [2.137, 8.427, 17.877], [4.199, 7.108, 19.534], [9.227, 0.012, 20.061], [4.021, 3.428, 19.873], [9.204, 1.608, 23.352], [3.032, 8.74, 19.674], [0.174, 1.612, 21.962], [2.702, 5.103, 21.763], [1.286, 6.857, 22.245], [6.742, 10.239, 20.171], [6.934, 4.898, 18.027], [0.172, 5.107, 21.959], [4.388, 5.505, 14.767], [0.604, 1.603, 14.517], [3.765, 9.242, 13.422], [9.849, 3.925, 12.397], [10.368, 9.704, 16.74], [2.479, 8.965, 15.472], [1.499, 3.456, 20.116], [7.52, 10.041, 11.795], [6.225, 1.533, 18.186], [1.582, 6.883, 20.024], [1.677, 5.204, 18.032], [7.603, 5.278, 13.021], [2.027, 2.573, 15.829], [5.787, 6.897, 17.461], [6.193, 9.622, 13.583], [10.356, 3.647, 16.524], [6.305, 10.096, 15.868], [8.619, 4.538, 15.872]]}, "structure_after_r2SCAN": {"cell_angstrom": [10.5, 10.5, 29.0], "elements": "O O O O O Si Si Si Si O Si Si O O O O O O O O Si Si O O Si Si O O O O Si O O Si Si O O Si O O Si Si Si Si O Si O O O O O O Si Si O O O Si O O O O O Si O O O O O Si O O Hf O Hf Hf Hf Hf O O O O O O O O O O O Hf O O O O O O O O O O O O O O Hf Hf Hf O O O O O Hf Hf Hf O O O O O Hf Hf Hf Hf Hf Hf O Hf O Hf Hf O O O O O Hf Hf O O Hf O O O Hg O O Hg O La O O O O O Hg La La La O O Hg", "tags": "011010011110010011100101011000111100001111111011100001110000000000111001221111211121211221222121121212211212212121211212122122221122111121222112111111111111111111", "positions_angstrom": [[1.5, 6.109, 8.557], [9.626, 1.293, 12.199], [10.058, 9.492, 11.235], [9.453, 1.032, 5.23], [10.379, 7.556, 13.0], [4.208, 8.184, 6.235], [9.647, 2.476, 6.025], [10.009, 8.415, 14.37], [0.427, 8.225, 11.577], [4.314, 10.027, 11.002], [7.854, 4.949, 9.352], [3.072, 6.487, 8.424], [7.533, 4.379, 7.926], [0.142, 9.904, 13.91], [8.498, 3.562, 5.612], [2.8, 2.696, 7.549], [2.324, 1.697, 9.859], [1.361, 3.281, 11.875], [5.619, 6.078, 12.022], [9.347, 2.106, 7.588], [7.524, 4.675, 6.34], [9.988, 0.96, 13.753], [7.769, 8.031, 7.669], [3.794, 2.403, 12.081], [6.704, 9.218, 7.699], [10.5, 6.57, 8.88], [0.421, 7.846, 15.631], [3.265, 4.152, 5.465], [8.193, 6.123, 5.956], [9.105, 8.671, 5.429], [2.303, 2.073, 11.454], [5.199, 1.644, 14.253], [8.999, 0.693, 9.738], [6.23, 3.009, 10.751], [9.963, 10.041, 5.742], [0.976, 9.902, 5.222], [5.645, 8.907, 6.514], [2.952, 1.328, 8.414], [6.126, 1.445, 10.375], [2.063, 0.587, 12.113], [5.27, 5.736, 10.464], [3.042, 9.79, 11.993], [8.932, 0.132, 11.259], [4.836, 2.856, 13.246], [9.388, 5.45, 9.287], [2.338, 2.895, 5.993], [6.491, 3.274, 16.322], [3.933, 6.484, 9.86], [6.728, 6.07, 9.716], [3.351, 7.867, 7.588], [0.69, 3.065, 5.86], [9.98, 10.101, 7.364], [4.397, 5.188, 6.103], [5.304, 0.116, 9.86], [6.024, 9.319, 9.196], [6.201, 3.139, 12.382], [5.934, 4.643, 5.9], [2.359, 10.478, 5.837], [3.961, 5.355, 7.671], [3.424, 9.337, 5.415], [2.252, 0.192, 7.469], [2.692, 1.472, 5.242], [4.458, 0.77, 8.678], [8.807, 7.499, 6.562], [10.143, 7.243, 7.425], [4.354, 6.725, 5.488], [0.164, 7.289, 10.305], [7.691, 3.644, 10.335], [5.135, 4.09, 10.204], [9.003, 0.622, 8.145], [7.481, 0.161, 7.716], [2.021, 8.55, 11.676], [4.222, 5.902, 23.066], [5.372, 4.151, 23.491], [8.403, 9.515, 19.485], [5.622, 4.305, 18.053], [0.769, 7.764, 17.804], [0.286, 11.241, 18.327], [10.622, 4.16, 23.495], [3.913, 3.146, 17.292], [10.304, 9.172, 18.871], [5.141, 7.867, 15.115], [2.93, 4.158, 23.442], [7.899, 9.103, 17.601], [5.693, 5.902, 21.677], [9.321, 3.918, 19.134], [7.41, 7.655, 19.796], [5.692, 9.404, 21.675], [10.619, 11.159, 23.49], [5.123, 1.558, 16.405], [8.177, 11.158, 23.44], [8.219, 9.407, 21.483], [5.693, 2.405, 21.672], [8.859, 1.493, 17.552], [2.928, 11.155, 23.438], [3.205, 1.049, 15.881], [4.096, 4.064, 14.092], [2.972, 2.41, 21.482], [1.362, 2.514, 17.923], [2.97, 9.409, 21.478], [8.545, 0.995, 14.512], [5.37, 11.154, 23.487], [5.367, 7.652, 23.49], [6.926, 4.146, 19.801], [3.268, 6.074, 19.296], [1.558, 11.16, 21.964], [3.109, 2.447, 19.17], [8.221, 5.906, 21.485], [10.618, 7.656, 23.491], [8.483, 8.726, 14.793], [8.176, 7.66, 23.441], [4.091, 11.21, 18.674], [6.811, 4.154, 21.965], [8.004, 2.244, 19.307], [1.561, 4.16, 21.967], [6.893, 4.333, 15.03], [4.498, 5.919, 17.659], [8.222, 2.41, 21.484], [1.805, 11.143, 19.787], [8.18, 4.158, 23.442], [0.492, 4.49, 18.253], [4.22, 9.403, 23.063], [9.47, 9.407, 23.068], [8.215, 5.786, 19.354], [6.807, 7.654, 21.966], [9.474, 5.906, 23.069], [2.926, 7.659, 23.434], [4.226, 2.404, 23.066], [9.921, 6.345, 18.466], [8.478, 10.503, 16.258], [6.809, 11.155, 21.965], [0.442, 9.409, 21.678], [2.379, 9.052, 17.542], [4.414, 7.918, 19.287], [9.523, 0.875, 19.824], [4.269, 4.173, 19.6], [9.474, 2.409, 23.07], [3.207, 9.512, 19.361], [0.444, 2.413, 21.679], [2.971, 5.904, 21.48], [1.556, 7.658, 21.962], [7.021, 11.023, 19.848], [7.128, 5.729, 17.719], [0.442, 5.908, 21.676], [4.799, 6.005, 14.456], [0.597, 1.92, 14.376], [3.76, 9.528, 13.408], [10.019, 4.153, 12.322], [10.528, 10.358, 16.546], [2.273, 9.664, 15.254], [1.775, 4.249, 19.802], [7.549, 10.109, 11.87], [6.281, 2.243, 18.03], [1.848, 7.671, 19.757], [1.879, 5.995, 17.771], [7.608, 5.305, 12.653], [2.105, 3.146, 15.471], [5.919, 7.817, 17.381], [6.193, 9.752, 13.691], [10.69, 4.277, 16.239], [6.304, 10.454, 16.04], [8.903, 4.411, 15.562]]}, "run_times": ["melt and quench of 2 cells with the learned potential PET-MAD, 64 runs (162 atoms): 2,483 to 5,645 s each on 4 vCPUs (AMD EPYC, Intel Xeon).", "r²SCAN relaxation, 117 runs (162 atoms): 129 to 1,489 s each on 16 vCPUs (AMD EPYC, Intel Xeon).", "HSE06 single point, 3 runs (162 atoms): 426 to 849 s each on 16 vCPUs (AMD EPYC, Intel Xeon)."]}